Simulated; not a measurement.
{"formula": "CsAt", "space_group": "Pm-3m", "property": "effective masses", "method": {"name": "r²SCAN+rVV10 without spin–orbit coupling or phonons, as the bare bands' conductivity masses, averaged over each edge's carriers at 300 K", "program": "The DFT code and BoltzTraP2 26.3.1", "known_error": "Without spin–orbit coupling, masses in compounds of Tl, Pb, Bi, Po or At can be far off, and in our tests on two lead chalcogenides were about four times the measured ones or more."}, "notes": ["The distance to the next band is the least at one k-point, among the states within 0.1 eV of the edge.", "Spin–orbit coupling on its heavy atoms can change the masses markedly.", "The remaining notes are on the crystal's structure and ground state.", "Nearly all the compounds of At from which the hull is built are copies of like elements' compounds, so a missing competing phase is likelier than usual.", "Spin–orbit coupling, left out unless a result names it, is strong in At. In our r²SCAN tests it raised four astatides' formation energies by 0.2 eV per At atom, lowered KAtF₄'s by as much, and narrowed the astatides' gaps by up to 0.9 eV.", "The gap in r²SCAN+rVV10 is typically 20 to 30% too narrow, by our tests.", "With spin–orbit coupling a gap in r²SCAN+rVV10 is usually too narrow, so it needn't be nearer the real one than the gap without."], "caution": "Some of these results are doubtful; see the notes after them.", "structure": {"cell": {"a": 4.64}, "sites": [["Cs", "1a", 0, 0, 0], ["At", "1b", 0.5, 0.5, 0.5]], "relaxed_in": "r²SCAN+rVV10", "starting_structure": "a guess, made by putting other elements into another crystal's structure, with its cell estimated from like compounds, by learned potentials and a fit to DFT's volumes"}, "values": {"electron_mass_mₑ": 0.25, "electron_density_of_states_mass_mₑ": 0.24, "effective_density_of_conduction_states_at_300_K_per_cm3": 3e+18, "conduction_bottom_at": "Γ", "distance_to_the_next_conduction_band_eV": 0.53, "hole_mass_mₑ": 0.91, "hole_density_of_states_mass_mₑ": 2.9, "effective_density_of_valence_states_at_300_K_per_cm3": 1.2e+20, "valence_top_at": "M", "distance_to_the_next_valence_band_eV": 0.72}, "ground_state": {"method": "r²SCAN+rVV10", "program": "dft", "energy_above_hull_meV_per_atom": 0, "magnetic_order": "none"}, "notes_on_the_results": {"notes": ["With spin–orbit coupling the valence top is at Γ, so the holes' masses may differ from these."]}, "run_times": {"this_property": ["r²SCAN+rVV10 single point with band energies, 6 runs (2 atoms, 5×5×5 k-mesh): from 6 s (bands at 28 k-points) to 10 s (bands at 125 k-points) on 4 vCPUs (Intel Xeon), summing to 48 s.", "BoltzTraP2, band interpolation and Boltzmann transport (2 atoms, 4 bands, 536 irreducible k-points): 17 s on 4 vCPUs (Intel Xeon).", "Together these used 4.3 vCPU-minutes."]}}